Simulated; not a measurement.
{"series": "Binding of NO₃⁻, to give M(III) with 2 × nitrate, at a net charge of +1", "what_changes": "the element M", "about": "These values are gathered from the members' own records, and the series may have further members that aren't given here. A pair of members is compared in the methods that have both. The methods disagree on it if two put it in opposite orders, each by more than any stated margin, and it's otherwise too close to tell if one is within that margin. Signs are counted likewise. A percentage is null where the mean size is within the margin. Agreement between methods doesn't show that they're right.", "quantities": [{"quantity": "log₁₀ K of binding, with 12 outer waters", "methods_and_checks": ["Single points in def2-TZVPD and SMD water, with any CCSD(T) in a local approximation (DLPNO) and near its basis limit, on B3LYP-D4's structures and vibrations of the lowest forms that a learned potential proposed, at 25 °C. Any CCSD(T) has ωB97M-V's outer waters. All methods share their arrangements, which scatter by about 6 kJ/mol a solute, so small differences between members may be chance. Against 553 binding constants that were measured, or follow from measured constants, ωB97M-V's values with 12 outer waters were 2.5 powers of ten off on average (50% of their mean size), with a mean error of +1.8. The other methods' average misses were: PBE0-D3(BJ) 3.3, r²SCAN-D4 2.9, CCSD(T) 2.5 (on 131). Between like-charged cases that differ only in the ion or the ligand, the 2741 changes were off by 67% of their measured mean size, and 92% of the 1754 of a power of ten or more had the right sign. Within one oxidation state, the 2708 changes were off by 67% of their measured mean size, and 92% of the 1736 of a power of ten or more had the right sign. The check of ωB97M-V, whose marks were 2 powers of ten, 50% and 85%, was missed."], "members": [{"member": "Cr", "note": "[Cr(NO₃)(H₂O)₅]²⁺ + NO₃⁻ ⇌ [Cr(NO₃)₂(H₂O)₄]⁺ + H₂O.", "ωB97M-V": 1.6, "PBE0-D3(BJ)": 2.8, "r²SCAN-D4": 3.2}, {"member": "Fe", "note": "[Fe(NO₃)(H₂O)₅]²⁺ + NO₃⁻ ⇌ [Fe(NO₃)₂(H₂O)₄]⁺ + H₂O.", "ωB97M-V": -3.5, "PBE0-D3(BJ)": -1.9, "r²SCAN-D4": -3.1}, {"member": "Co", "note": "[Co(NO₃)(H₂O)₅]²⁺ + NO₃⁻ ⇌ [Co(NO₃)₂(H₂O)₄]⁺ + H₂O.", "ωB97M-V": -1.0, "PBE0-D3(BJ)": -0.5, "r²SCAN-D4": 0.8, "CCSD(T)": -0.1}, {"member": "Ga", "note": "[Ga(NO₃)(H₂O)₅]²⁺ + NO₃⁻ ⇌ [Ga(NO₃)₂(H₂O)₄]⁺ + H₂O.", "ωB97M-V": 0.4, "PBE0-D3(BJ)": 0.6, "r²SCAN-D4": 0.9, "CCSD(T)": 1.4}, {"member": "Ru", "note": "[Ru(NO₃)(H₂O)₅]²⁺ + NO₃⁻ ⇌ [Ru(NO₃)₂(H₂O)₄]⁺ + H₂O.", "ωB97M-V": -2.3, "PBE0-D3(BJ)": -1.7, "r²SCAN-D4": -0.5}, {"member": "In", "note": "[In(NO₃)(H₂O)₅]²⁺ + NO₃⁻ ⇌ [In(NO₃)₂(H₂O)₄]⁺ + H₂O.", "ωB97M-V": 1.5, "PBE0-D3(BJ)": 1.6, "r²SCAN-D4": 2.5, "CCSD(T)": 2.6}, {"member": "Au", "note": "[Au(NO₃)(H₂O)₃]²⁺ + NO₃⁻ ⇌ [Au(NO₃)₂(H₂O)₂]⁺ + H₂O.", "ωB97M-V": 1.4, "PBE0-D3(BJ)": -0.2, "r²SCAN-D4": 2.2, "CCSD(T)": 3.6}, {"member": "Bi", "note": "[Bi(NO₃)(H₂O)₇]²⁺ + NO₃⁻ ⇌ [Bi(NO₃)₂(H₂O)₄]⁺ + 3 H₂O. Its record lists a doubt.", "ωB97M-V": 2.5, "PBE0-D3(BJ)": 3.5, "r²SCAN-D4": 3.2, "CCSD(T)": 5.9}], "agreement": {"margin": 0.5, "all methods": {"on_each_member's_sign": {"agree": 4, "disagree": 1, "too_close_to_tell": 3}, "on_each_pair's_order": {"agree": 20, "disagree": 2, "too_close_to_tell": 6}}, "PBE0-D3(BJ) against ωB97M-V": {"on_each_member's_sign": {"agree": 5, "disagree": 0, "too_close_to_tell": 3}, "on_each_pair's_order": {"agree": 22, "disagree": 1, "too_close_to_tell": 5}, "mean_difference": 0.45, "mean_absolute_difference_as_percent_of_the_mean_size": 47.9, "mean_absolute_difference_in_changes_between_members_as_percent_of_their_mean_size": 43.4}, "r²SCAN-D4 against ωB97M-V": {"on_each_member's_sign": {"agree": 5, "disagree": 1, "too_close_to_tell": 2}, "on_each_pair's_order": {"agree": 23, "disagree": 0, "too_close_to_tell": 5}, "mean_difference": 1.07, "mean_absolute_difference_as_percent_of_the_mean_size": 60.6, "mean_absolute_difference_in_changes_between_members_as_percent_of_their_mean_size": 27.4}, "CCSD(T) against ωB97M-V": {"on_each_member's_sign": {"agree": 3, "disagree": 0, "too_close_to_tell": 2}, "on_each_pair's_order": {"agree": 9, "disagree": 0, "too_close_to_tell": 1}, "mean_difference": 1.72, "mean_absolute_difference_as_percent_of_the_mean_size": 126.5, "mean_absolute_difference_in_changes_between_members_as_percent_of_their_mean_size": 76.5}}}, {"quantity": "log₁₀ K of binding, with no outer waters", "methods_and_checks": ["Single points in def2-TZVPD and SMD water, with any CCSD(T) in a local approximation (DLPNO) and near its basis limit, on B3LYP-D4's structures and vibrations of the lowest forms that a learned potential proposed, at 25 °C. Each species' form was chosen by ωB97M-V, allowing for outer waters, and so needn't be its lowest without them, or in another method. Against 553 binding constants that were measured, or follow from measured constants, ωB97M-V's values with no outer waters were 9.3 powers of ten off on average (185% of their mean size), with a mean error of +9.3. The other methods' average misses were: PBE0-D3(BJ) 10.0, r²SCAN-D4 10.1, LC-ωPBE-D3(BJ) 10.4, CCSD(T) 9.1 (on 188). Between like-charged cases that differ only in the ion or the ligand, the 2741 changes were off by 121% of their measured mean size, and 93% of the 1754 of a power of ten or more had the right sign. Within one oxidation state, the 2708 changes were off by 120% of their measured mean size, and 93% of the 1736 of a power of ten or more had the right sign. The check of ωB97M-V, whose marks were 2 powers of ten, 50% and 85%, was missed."], "members": [{"member": "Cr", "note": "[Cr(NO₃)(H₂O)₅]²⁺ + NO₃⁻ ⇌ [Cr(NO₃)₂(H₂O)₄]⁺ + H₂O.", "ωB97M-V": 3.3, "PBE0-D3(BJ)": 3.6, "r²SCAN-D4": 4.9, "LC-ωPBE-D3(BJ)": 2.8}, {"member": "Fe", "note": "[Fe(NO₃)(H₂O)₅]²⁺ + NO₃⁻ ⇌ [Fe(NO₃)₂(H₂O)₄]⁺ + H₂O.", "ωB97M-V": 1.8, "PBE0-D3(BJ)": 2.7, "r²SCAN-D4": 2.5, "LC-ωPBE-D3(BJ)": 1.9}, {"member": "Co", "note": "[Co(NO₃)(H₂O)₅]²⁺ + NO₃⁻ ⇌ [Co(NO₃)₂(H₂O)₄]⁺ + H₂O.", "ωB97M-V": 3.5, "PBE0-D3(BJ)": 3.7, "r²SCAN-D4": 5.6, "LC-ωPBE-D3(BJ)": 3.0, "CCSD(T)": 4.3}, {"member": "Ga", "note": "[Ga(NO₃)(H₂O)₅]²⁺ + NO₃⁻ ⇌ [Ga(NO₃)₂(H₂O)₄]⁺ + H₂O.", "ωB97M-V": 1.7, "PBE0-D3(BJ)": 1.8, "r²SCAN-D4": 2.5, "LC-ωPBE-D3(BJ)": 1.2, "CCSD(T)": 2.6}, {"member": "Ru", "note": "[Ru(NO₃)(H₂O)₅]²⁺ + NO₃⁻ ⇌ [Ru(NO₃)₂(H₂O)₄]⁺ + H₂O.", "ωB97M-V": 4.0, "PBE0-D3(BJ)": 4.4, "r²SCAN-D4": 6.2, "LC-ωPBE-D3(BJ)": 3.2}, {"member": "In", "note": "[In(NO₃)(H₂O)₅]²⁺ + NO₃⁻ ⇌ [In(NO₃)₂(H₂O)₄]⁺ + H₂O.", "ωB97M-V": 1.6, "PBE0-D3(BJ)": 1.0, "r²SCAN-D4": 2.0, "LC-ωPBE-D3(BJ)": 0.8, "CCSD(T)": 2.7}, {"member": "Au", "note": "[Au(NO₃)(H₂O)₃]²⁺ + NO₃⁻ ⇌ [Au(NO₃)₂(H₂O)₂]⁺ + H₂O.", "ωB97M-V": 9.1, "PBE0-D3(BJ)": 9.6, "r²SCAN-D4": 11.8, "LC-ωPBE-D3(BJ)": 8.5, "CCSD(T)": 11.4}, {"member": "Bi", "note": "[Bi(NO₃)(H₂O)₇]²⁺ + NO₃⁻ ⇌ [Bi(NO₃)₂(H₂O)₄]⁺ + 3 H₂O. Its record lists a doubt.", "ωB97M-V": 2.6, "PBE0-D3(BJ)": 2.6, "r²SCAN-D4": 2.7, "LC-ωPBE-D3(BJ)": 3.3, "CCSD(T)": 6.0}], "agreement": {"margin": 0.5, "all methods": {"on_each_member's_sign": {"agree": 8, "disagree": 0}, "on_each_pair's_order": {"agree": 17, "disagree": 1, "too_close_to_tell": 10}}, "PBE0-D3(BJ) against ωB97M-V": {"on_each_member's_sign": {"agree": 8, "disagree": 0}, "on_each_pair's_order": {"agree": 22, "disagree": 0, "too_close_to_tell": 6}, "mean_difference": 0.225, "mean_absolute_difference_as_percent_of_the_mean_size": 10.9, "mean_absolute_difference_in_changes_between_members_as_percent_of_their_mean_size": 20.1}, "r²SCAN-D4 against ωB97M-V": {"on_each_member's_sign": {"agree": 8, "disagree": 0}, "on_each_pair's_order": {"agree": 21, "disagree": 0, "too_close_to_tell": 7}, "mean_difference": 1.33, "mean_absolute_difference_as_percent_of_the_mean_size": 38.4, "mean_absolute_difference_in_changes_between_members_as_percent_of_their_mean_size": 46.1}, "LC-ωPBE-D3(BJ) against ωB97M-V": {"on_each_member's_sign": {"agree": 8, "disagree": 0}, "on_each_pair's_order": {"agree": 19, "disagree": 0, "too_close_to_tell": 9}, "mean_difference": -0.362, "mean_absolute_difference_as_percent_of_the_mean_size": 16.3, "mean_absolute_difference_in_changes_between_members_as_percent_of_their_mean_size": 21.9}, "CCSD(T) against ωB97M-V": {"on_each_member's_sign": {"agree": 5, "disagree": 0}, "on_each_pair's_order": {"agree": 8, "disagree": 1, "too_close_to_tell": 1}, "mean_difference": 1.7, "mean_absolute_difference_as_percent_of_the_mean_size": 45.9, "mean_absolute_difference_in_changes_between_members_as_percent_of_their_mean_size": 39.3}}}, {"quantity": "the product's shortest bond from the centre to that ligand, in Å", "methods_and_checks": ["B3LYP-D4 in C-PCM water, with no outer waters. Each species' form was chosen by ωB97M-V, allowing for outer waters, and so needn't be its lowest without them, or in another method."], "members": [{"member": "Cr", "note": "In [Cr(NO₃)₂(H₂O)₄]⁺.", "B3LYP-D4": 1.975}, {"member": "Fe", "note": "In [Fe(NO₃)₂(H₂O)₄]⁺.", "B3LYP-D4": 2.002}, {"member": "Co", "note": "In [Co(NO₃)₂(H₂O)₄]⁺.", "B3LYP-D4": 1.905}, {"member": "Ga", "note": "In [Ga(NO₃)₂(H₂O)₄]⁺.", "B3LYP-D4": 2.0}, {"member": "Ru", "note": "In [Ru(NO₃)₂(H₂O)₄]⁺.", "B3LYP-D4": 2.003}, {"member": "In", "note": "In [In(NO₃)₂(H₂O)₄]⁺.", "B3LYP-D4": 2.183}, {"member": "Au", "note": "In [Au(NO₃)₂(H₂O)₂]⁺.", "B3LYP-D4": 1.988}, {"member": "Bi", "note": "In [Bi(NO₃)₂(H₂O)₄]⁺.", "B3LYP-D4": 2.561}]}]}